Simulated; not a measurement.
{"material": "amorphous Hf₉₅Si₅ oxide", "nominal_atomic_percent": {"Hf": 31.67, "O": 66.67, "Si": 1.67}, "how_its_cells_were_made": "The learned potential PET-MAD-S 1.6 cooled 6 melts of about 99 atoms (starting temperature 4400 to 4500 K) at 96 to 98 K/ps, with its pressure corrected to DFT's, to 45% of their starting temperature, and then to 300 K in a few ps. VASP, in r²SCAN+rVV10 without spin, then relaxed each glass's atoms and volume at 0 K. Springs kept the hot anions from pairing. So fast a quench leaves more disorder than a real glass has, and the composition may really crystallise or unmix.", "cell": "Number 2 of 6. One cell's values scatter about the glass's.", "atoms_in_the_cell": {"Hf": 32, "O": 66, "Si": 1}, "structure": {"method": "A learned potential's quench, last relaxed in r²SCAN+rVV10 by our DFT code.", "cubic_cell_side_angstrom": 10.724, "positions_angstrom": {"Hf": [[6.7, 7.03, 3.76], [7.08, 1.37, 3.54], [6.23, 3.42, 0.82], [8.89, 8.9, 10.33], [10.07, 7.96, 5.34], [5.87, 10.61, 7.04], [7.29, 7.58, 7.1], [1.86, 5.41, 4.77], [3.09, 3.7, 10.62], [10.05, 2.04, 4.81], [4.5, 10.19, 3.79], [0.55, 3.78, 2.11], [6.98, 4.44, 5.6], [1.8, 9.09, 1.02], [3.86, 3.42, 6.64], [6.13, 6.98, 10.43], [3.09, 6.19, 8.52], [6.07, 2.62, 8.72], [0.99, 2.68, 8.28], [9.01, 0.5, 8.04], [6.43, 0.03, 0.42], [8.64, 5.62, 1.79], [1.97, 0.94, 2.45], [9.18, 2.01, 0.35], [3.31, 0.19, 9.47], [4.07, 3.4, 3.35], [9.62, 5.82, 8.39], [4.18, 7.47, 5.81], [3.71, 6.3, 2.15], [1.93, 0.23, 6.01], [0.8, 6.26, 0.27], [1.01, 8.66, 8.15]], "O": [[8.16, 0.26, 9.96], [1.0, 6.64, 8.91], [6.01, 6.35, 5.81], [0.65, 9.34, 6.16], [7.81, 5.28, 3.81], [9.54, 5.85, 10.43], [7.51, 1.56, 1.42], [0.46, 10.26, 1.97], [5.26, 3.44, 5.09], [6.11, 0.39, 5.02], [2.9, 5.79, 10.58], [4.81, 7.5, 1.07], [10.31, 1.43, 6.7], [6.83, 8.84, 10.72], [8.73, 9.93, 1.39], [5.55, 8.61, 6.9], [0.1, 1.86, 1.63], [5.01, 3.94, 9.88], [9.09, 3.65, 1.58], [2.73, 4.15, 8.43], [2.73, 7.83, 7.28], [4.59, 1.61, 7.6], [2.82, 9.71, 2.84], [10.61, 5.75, 2.08], [4.39, 4.33, 1.47], [0.98, 0.91, 4.31], [0.21, 3.64, 4.14], [4.99, 6.72, 8.84], [5.14, 5.72, 3.42], [2.92, 7.01, 4.25], [5.21, 8.36, 4.18], [3.38, 5.57, 6.46], [9.08, 0.58, 3.58], [7.27, 1.41, 7.57], [10.09, 9.7, 8.88], [0.99, 4.17, 0.1], [7.73, 7.37, 2.1], [8.11, 5.48, 7.05], [1.98, 7.29, 1.66], [2.37, 8.97, 9.79], [5.97, 2.86, 2.78], [7.65, 3.02, 9.99], [3.67, 1.39, 3.6], [5.24, 10.36, 9.14], [3.68, 10.08, 5.72], [2.41, 2.01, 9.65], [2.5, 2.76, 1.78], [2.81, 3.64, 4.93], [2.28, 4.91, 2.85], [9.88, 7.57, 7.38], [9.93, 8.78, 3.57], [7.9, 7.34, 9.1], [10.71, 8.23, 0.26], [2.84, 0.16, 0.69], [10.66, 4.26, 7.81], [8.05, 7.82, 5.23], [2.15, 2.14, 6.72], [5.84, 4.0, 7.36], [10.17, 1.79, 9.3], [5.28, 1.67, 10.67], [8.07, 2.67, 4.88], [5.94, 10.61, 2.41], [0.16, 6.25, 5.19], [6.92, 5.33, 0.63], [7.79, 9.68, 7.31], [1.9, 10.61, 8.01]], "Si": [[9.71, 10.04, 2.65]]}}, "density": {"method": "The volume that VASP's r²SCAN+rVV10 gave after the learned potential's quench.", "known_error": "It was 4% from the measured density (root mean square) in 45 oxide glasses and dense films.", "g_per_cm3": 9.15}, "thermal_conductivity": {"method": "Calculated by the harmonic theory of Allen and Feldman, in r²SCAN+rVV10 without spin, by our plane-wave PAW DFT code. That relaxed the cell's atoms again at its volume, to 0.003 eV/Å, and found its force constants by perturbation theory, at 500 eV and Γ. They were interpolated to 4×4×4 wavevectors, with the long-ranged forces of the Born charges. A mode's diffusivity sums its couplings to the others by the heat flux, and we gave that sum's delta function a Gaussian's standard deviation of 1.1 meV, which is four spacings of the lower half of the modes. The modes have Bose–Einstein statistics, and the structure is frozen at every temperature. Anharmonicity, the long free paths of sound waves, any electrons' heat and a film's interfaces are left out.", "known_error": "It usually reads low, and it failed its check on films. For about 55 bulk oxide glasses at room temperature, it gave a median 0.8 of the measured value, and 0.65 to 1.1 for eight in ten. About a quarter of those were measured as diffusivities, which we multiplied by our own heat capacities. For 19 oxide and nitride films the median was 0.8 too, but that range was 0.5 to 1.6, and it predicted the changes between one laboratory's films no better than assuming none. In–Zn and In–Ga–Zn oxides read 0.45 to 0.75, and no oxide of Hf or Zr could be checked. Other temperatures are nearly unchecked, and the cold values can be much lower still, as Si₃N₄'s was at 100 K.", "at_300_k_w_per_m_k": 0.821, "along_x_y_and_z_at_300_k_w_per_m_k": [0.81, 0.814, 0.839], "by_temperature_w_per_m_k": {"100 K": 0.41, "150 K": 0.56, "200 K": 0.675, "250 K": 0.76, "300 K": 0.821, "400 K": 0.899, "500 K": 0.942, "600 K": 0.968}}, "dielectric_response": {"method": "Perturbation theory in r²SCAN+rVV10 by our DFT code, on a shifted 2×2×2 mesh, with the ions' part from the harmonic modes at Γ. One soft mode can dominate that part in a cell.", "known_error": "These weren't themselves checked against measurements. In 356 oxide cells both constants were a median 2% above those of a method in VASP, whose static constant erred by about 25% against measured oxides. That one was 1.6 to 1.8 times too high for five of nine films with much La or Zr, and only 0.4 to 0.6 of the four highest measured constants, those of Nb₂O₅, SrTa₂O₆, LaLuO₃ and a bismuth borate.", "electronic_dielectric_constant": 4.29, "static_dielectric_constant": 20.0, "mean_born_charges_e": {"Hf": 4.98, "O": -2.47, "Si": 3.93}}, "run_times": ["r²SCAN+rVV10 relaxation, perturbation theory with a field and Allen–Feldman sums in our DFT code (99 atoms): 804 s on 16 vCPUs (AMD EPYC)."]}